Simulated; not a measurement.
{"formula": "Ag2HgGeF8", "space_group": "P2/m", "property": "band gap", "method": {"name": "HSE06, without phonons or spin–orbit coupling, but for the values that name the coupling", "program": "dft", "known_error": "In our tests on 80 compounds of Cu or Ag, HSE06 missed the measured gap by 0.35 eV on average, and was usually too narrow."}, "notes": ["The change that spin–orbit coupling makes to the gap is from HSE06 made self-consistent with it."], "structure": {"cell": {"a": 4.99, "b": 7.224, "c": 5.108, "beta": 92.44}, "sites": [["Ag", "2i", 0, 0.2663, 0], ["Hg", "1g", 0.5, 0, 0.5], ["Ge", "1h", 0.5, 0.5, 0.5], ["F", "2m", 0.1872, 0, 0.234], ["F", "2n", 0.1982, 0.5, 0.2952], ["F", "4o", 0.3641, 0.3197, 0.7026]], "relaxed_in": "r²SCAN", "starting_structure": "a calculated one from the Alexandria database"}, "values": {"band_gap_eV": 2.87, "gap_type": "direct", "valence_top_at": "Γ", "conduction_bottom_at": "Γ", "least_direct_gap_eV": 2.87, "band_gap_with_spin_orbit_eV": 2.83, "least_direct_gap_with_spin_orbit_eV": 2.83}, "ground_state": {"method": "r²SCAN", "program": "dft", "energy_above_hull_meV_per_atom": 25, "band_gap_eV": 1.35, "band_gap_with_spin_orbit_eV": 1.31, "magnetic_order": "none"}, "run_times": {"this_property": ["HSE06 single point with band energies (12 atoms, 90 k-points, bands at 6 k-points): 47 s on 16 vCPUs (Intel Xeon).", "HSE06 single point (12 atoms, 24 k-points): 17 s on 16 vCPUs (Intel Xeon).", "HSE06+SOC single point (12 atoms, 24 k-points): 67 s on 16 vCPUs (Intel Xeon).", "Together these used 35 vCPU-minutes."]}}